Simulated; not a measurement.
{"property": "capture of carriers at a defect's level", "host": "monoclinic HfO₂", "formula": "HfO2", "space_group": "P2_1/c", "defect": "Si on a site of Hf next to a vacancy of Hf", "symbol": "Si_Hf–v_Hf", "level": "(-1/-2)", "method": "Every value is calculated by DFT, and not measured, in our plane-wave PAW DFT code. Each is under its method's name: the screened hybrid HSE06; DD-r²SCAN, which is r²SCAN with a share of 1/ε∞ = 0.22 of unscreened exact exchange; the middle-range hybrid HISS; or plain r²SCAN, whose gap is too narrow. The cell has 144 sites, on r²SCAN's lattice, with one mean-value k-point and smooth cutoffs centred on 510 eV (HSE06 and HISS) and 540 eV (DD-r²SCAN and r²SCAN). Each charge's start came from a search of many sites, shapes and spins in r²SCAN and HSE06, on an earlier build. HSE06 relaxed those starts. To find two states that a downhill path joins, one charge's structure is then given the other charge and relaxed. Each method relaxed both states at those spins, and followed each along the line through the minima, with closed shells kept unpolarised. Lower electronic states were searched for at both minima's structures, and not at the other points. The points take a looser SCF tolerance than the default, which moved a test's energy by under 0.2 meV. Where the carrier leaves its orbital on the defect, the difference of the two curves is extended as a straight line. Levels have Kumagai and Oba's correction (Phys. Rev. B 89, 195205), and count from that method's own band edges. The ions beyond the cell are added, as a second vibration that a point charge displaces, to the relaxation energies, Huang–Rhys factors, light, barriers and cross-sections. Cross-sections follow Alkauskas, Yan and Van de Walle (Phys. Rev. B 90, 075202), on each method's anharmonic curves. All take HSE06's electron–phonon coupling with the bands within 26 meV of the edge, uncorrected for the cell's charge, and a point charge's Sommerfeld factor at HSE06's harmonic mean mass. That analysis is by our own code. There is no spin–orbit coupling, dispersion term, vibrational entropy or narrowing of the gap by vibrations.", "lab_check": {"result": "This kind missed most of the marks that were set before it was compared with measurements. Only its levels passed. The figures are HSE06's, mostly for Si, Ge and GaN, and no gate oxide or silicon nitride was checked.", "levels": "Passed in HSE06 and DD-r²SCAN, and missed in the other two. 55 of 57 were found, and missed by 0.13 eV on average (10% of the gap), and by up to 0.67. DD-r²SCAN's missed by 0.13, HISS's by 0.18 and r²SCAN's by 0.28. Differences within a host missed by 0.14 eV, which is 90% of their mean size, though those over 0.2 eV had the right sign in 93% of pairs. The only three in oxides (Ga₂O₃ and ZnO) were all about 0.4 eV too shallow (34 to 71% of their depth). HSE06's gaps of GaN and AlN are 8% too narrow, and the other hybrids' 5 to 16% too wide. Oxides' gaps may be further off.", "relaxation_energies": "Missed. 20 were too large by 0.17 eV on average (53% of the measured mean), as an offset and not a factor, and the other hybrids' were larger still. In GaN about 0.07 eV of that comes from how the measured ones are defined. Changes within a host were good to 28%, and those over 0.1 eV had the right sign in 96% of pairs. Ten phonon energies were 37% too low, largely as they leave out the ions beyond the cell.", "light": "Missed. All 16 energies were too low, by 0.45 eV on average (17%; DD-r²SCAN's missed by 12% and HISS's by 11%) and by up to 1.3 in ZnO, though changes over 0.2 eV within a host all had the right sign. Ten widths in GaN were within 11% on average, but their order was unreliable.", "cross_sections": "Missed badly. 30 of 44 got a value. The 16 that release under three times their relaxation energy were off by a median factor of 10, and by up to 10⁵. The other 14 were off by a median factor of about 6,000, and by up to 10¹⁰ or more, nearly all too low, as were all 7 at attractive centres.", "barriers": "Missed. The cross-sections' own had a value for only 11, which missed by 0.02 eV on average, or as much as their size. Of the 16 classical barriers on the curves, 8 were under 0.1 eV, and the rest were 0.12 to 2.3 eV. So a high barrier or a small cross-section here doesn't show that the real capture is slow."}, "known_error": "A random sample, of 69 levels of 25 defects, was repeated in HSE06 in a cell about twice as large, at one k-point. In gaps over 2 eV the levels moved by 0.3% of the gap on average, the relaxation energies by 1.5% of their mean and the barriers by 5% of theirs. In narrower gaps those were 1.3%, 7% and 27%, the last mostly in a few cases. Cross-sections typically moved under twofold, but at worst by over 10⁵ (in Ge). By the later, fuller set of those repeats, about one in nine distances between the minima, and one in seven Huang–Rhys factors, moved by 10% or more. Searching 26 crossings in all coordinates changed their barriers by about 20% of their mean, and lowered 5 by over 0.1 eV. In a small cell, VASP's HSE06 repeated 172 sums of the two relaxation energies to 0.3% of their mean in the wider gaps, and to 0.5% in the narrower. In one more it ended in another electronic state, and was 55% higher. A barrier that rests on an extended curve is rough. Searching 61 defects again, with three times the random moves, found a lower state at 7 of their 183 stable charges (4%).", "definitions": "Q is the mass-weighted distance along the straight line from the higher charge's minimum (x = 0) to the lower's (x = 1). A charge's relaxation energy is its energy at the other's structure above its own minimum. Its phonon energy is from the cell's curvature along Q about that minimum, and its Huang–Rhys factor counts the phonons in its relaxation. A barrier on the curves is the least classical energy at which the two states meet, with the carrier at its band's edge. Tunnelling or a crossing off the line can make a real activation energy far lower, and a repulsive centre's field adds to it. Marcus's is (released − λ)²/4λ, for the mean relaxation energy λ, where the two are within twofold. A capture is inverted if it releases more than the final charge's relaxation energy. Light's energies are vertical ones, between the level and that band's edge. They're given where they lie in the gap and both charges keep the carrier on the defect, and don't show that it glows. A width is at half height, for a Gaussian. It takes one vibration along the line for all those in the cell, and so is narrower than they would give wherever soft and stiff ones both take part. A cross-section is for direct capture by many phonons alone, into one final structure, and is the coefficient over √(3kT/m), with the density-of-states mass. It leaves out capture through excited or hydrogen-like states, other vibrations, Auger capture and light, so a real one can be far larger. The carrier is taken to be in its band, though many oxides trap holes by themselves. A host's atom between the sites, with an empty site beside it, has sometimes just swung aside by about 1 Å, with its bonds whole. A small v is a vacancy.", "notes_with_values_in_HSE06_unless_they_name_another_method": ["In this host HSE06 traps a hole with no defect, about 0.11 eV from its band's edge. So a defect binds one only by as much as its level is deeper than that.", "Some of these results are doubtful; see the notes after them."], "band_gap_eV": {"HSE06": 5.72, "DD-r²SCAN": 6.58, "HISS": 6.58, "r²SCAN": 4.59}, "level_above_valence_band_eV": {"HSE06": 1.98, "DD-r²SCAN": 2.39, "HISS": 2.5, "r²SCAN": 1.18}, "distance_between_the_minima_u½Å": {"HSE06": 4.06, "DD-r²SCAN": 3.94, "HISS": 4.06, "r²SCAN": 3.86}, "longest_move_of_an_atom_Å": {"HSE06": 0.28, "DD-r²SCAN": 0.24, "HISS": 0.29, "r²SCAN": 0.27}, "part_of_each_relaxation_energy_from_ions_beyond_the_cell_eV": 0.28, "states": [{"charge": -1, "net_spin_μB": 1, "structure_in_HSE06": "One O lies between the sites, with 1 O at 1.30 Å and 2 Hf at 2.33 to 2.68 Å. One Si lies on a 7-fold site of Hf, with 4 O at 1.65 to 1.72 Å. A 7-fold site of Hf is empty, 1.91 Å from the O and 3.53 Å from the Si. A 3-fold site of O is empty, 1.22 Å from the O and 2.28 Å from the Si. The two empty sites are 2.04 Å apart. Those two atoms are 3.37 Å apart. Of the host's other atoms, these have drawn apart: Hf–O from 2.04 to 2.76 Å.", "relaxation_is_a_rough_one_from_an_extended_curve_in": "r²SCAN", "relaxation_energy_eV": {"HSE06": 1.49, "DD-r²SCAN": 1.56, "HISS": 1.7, "r²SCAN": 1.08}, "phonon_energy_meV": {"HSE06": 25, "DD-r²SCAN": 26, "HISS": 26, "r²SCAN": 23}, "Huang_Rhys_factor": {"HSE06": 52.0, "DD-r²SCAN": 52.0, "HISS": 58.0, "r²SCAN": 37.0}}, {"charge": -2, "net_spin_μB": 0, "structure_in_HSE06": "One O lies between the sites, with 1 O at 1.43 Å and 2 Hf at 2.19 to 2.30 Å. One Si lies on a 7-fold site of Hf, with 4 O at 1.64 to 1.72 Å. A 7-fold site of Hf is empty, 2.12 Å from the O and 3.51 Å from the Si. A 3-fold site of O is empty, 1.46 Å from the O and 2.29 Å from the Si. The two empty sites are 2.04 Å apart. Those two atoms are 3.58 Å apart. Of the host's other atoms, these have drawn apart: Hf–O from 2.04 to 2.81 Å.", "relaxation_energy_eV": {"HSE06": 1.65, "DD-r²SCAN": 1.69, "HISS": 1.78, "r²SCAN": 1.47}, "phonon_energy_meV": {"HSE06": 28, "DD-r²SCAN": 29, "HISS": 30, "r²SCAN": 28}, "Huang_Rhys_factor": {"HSE06": 52.0, "DD-r²SCAN": 52.0, "HISS": 54.0, "r²SCAN": 47.0}}], "electron_capture": {"reaction": "Si_Hf–v_Hf(-1) + e⁻ → Si_Hf–v_Hf(-2)", "centre": "repulsive", "energy_released_eV": {"HSE06": 3.74, "DD-r²SCAN": 4.19, "HISS": 4.08, "r²SCAN": 3.4}, "Marcus's_barrier_eV": {"HSE06": 0.75, "DD-r²SCAN": 1.01, "HISS": 0.79, "r²SCAN": 0.89}, "emitted_light_eV": {"HSE06": 2.09, "DD-r²SCAN": 2.5, "HISS": 2.3, "r²SCAN": 1.93}, "its_width_at_0_K_eV": {"HSE06": 0.56, "DD-r²SCAN": 0.58, "HISS": 0.58, "r²SCAN": 0.54}, "absorbed_light_that_frees_the_carrier_eV": {"HSE06": 5.23, "DD-r²SCAN": 5.75, "HISS": 5.78}, "direct_multiphonon_cross_section_at_300_K_cm²": {"HSE06": "under 1e-24", "DD-r²SCAN": "under 1e-24", "HISS": "under 1e-24", "r²SCAN": 4e-24}, "in_HSE06": {"coupling_eV_per_u½Å": 0.016, "coupling_taken_at": "Si_Hf–v_Hf(-2)", "Sommerfeld_factor_at_300_K": 0.009}}, "hole_capture": {"reaction": "Si_Hf–v_Hf(-2) + h⁺ → Si_Hf–v_Hf(-1)", "centre": "attractive", "energy_released_eV": {"HSE06": 1.98, "DD-r²SCAN": 2.39, "HISS": 2.5, "r²SCAN": 1.18}, "barrier_rests_on_an_extended_curve_in": "HSE06, DD-r²SCAN, HISS and r²SCAN", "barrier_on_the_curves_eV": {"HSE06": 0.06, "r²SCAN": 0.0}, "Marcus's_barrier_eV": {"HSE06": 0.03, "DD-r²SCAN": 0.09, "HISS": 0.08, "r²SCAN": 0.0}, "emitted_light_eV": {"HSE06": 0.49, "DD-r²SCAN": 0.83, "HISS": 0.8}, "its_width_at_0_K_eV": {"DD-r²SCAN": 0.53, "HISS": 0.57}, "absorbed_light_that_frees_the_carrier_eV": {"HSE06": 3.63, "DD-r²SCAN": 4.08, "HISS": 4.27, "r²SCAN": 2.65}, "doubts_on_the_cross_section": "With the coupling at Si_Hf–v_Hf(-2) instead, HSE06 gives 1.5e-15 cm². A value over 1.4e-14 cm² passes what s-wave scattering allows at 300 K, so it only shows that the capture is very fast.", "direct_multiphonon_cross_section_at_300_K_cm²": {"HSE06": 1.1e-13, "DD-r²SCAN": 1e-14, "HISS": 2.1e-14, "r²SCAN": 4.8e-13}, "its_range_among_the_hybrids_in_decades": 1.0, "in_HSE06": {"coupling_eV_per_u½Å": 0.017, "coupling_taken_at": "Si_Hf–v_Hf(-1)", "Sommerfeld_factor_at_300_K": 30.0, "coefficient_at_300_K_cm³_per_s": 7.1e-07, "cross_section_cm²": {"150 K": 1.4e-13, "450 K": 9.5e-14}, "its_activation_energy_near_300_K_eV": -0.01}}, "agreement_between_methods": {"the_level_lies": {"in the gap's lower half": "HSE06, DD-r²SCAN, HISS and r²SCAN"}, "the_lower_barrier_on_the_curves_is": {"the hole's": "HSE06, DD-r²SCAN, HISS and r²SCAN"}, "the_electron's_capture_is": {"inverted": "HSE06, DD-r²SCAN, HISS and r²SCAN"}, "the_hole's_capture_is": {"inverted": "HSE06, DD-r²SCAN, HISS and r²SCAN"}, "range_of_λ_among_the_hybrids_as_percent_of_its_mean": 10}, "atoms_in_HSE06": {"orbital_that_takes_the_carrier": "By Löwdin's projections at x = 0.5 and one k-point, which can make like atoms differ, it has 47% on O1 (mostly p) and 36% on O2 (mostly p), and 1% on the half of the atoms that is furthest from the defect.", "bonds_and_near_distances_that_change_most_Å_from_-1_to_-2": ["Hf2–O1 2.682 → 2.300", "O8–O1 4.099 → 4.353", "O4–O1 2.990 → 3.232", "O2–O4 3.978 → 4.174", "Hf2–O2 2.232 → 2.067", "Hf3–O2 2.254 → 2.094", "Hf1–O1 2.329 → 2.189", "O13–Hf2 2.125 → 2.264", "O2–O1 1.297 → 1.427"], "shortest_distances_between_a_vacancy's_neighbours_Å": ["O–O 1.30 → 1.43 (2.79 in the perfect crystal)", "O–O 2.61 → 2.65 (2.57 in the perfect crystal)", "O–O 2.70 → 2.78 (2.53 in the perfect crystal)", "O–O 2.74 → 2.76 (3.25 in the perfect crystal)", "O–O 2.88 → 2.89 (2.65 in the perfect crystal)", "O–O 2.95 → 2.94 (2.57 in the perfect crystal)"], "columns": "atom | place at x = 0, in Å from the defect's middle | move to x = 1, in Å | moments at x = 0 and 1, in μB | Bader charges likewise", "nearest_atoms": ["O1 | 0.29 0.30 1.25 | 0.01 0.17 0.23 | 0.50 0.00 | -0.34 -0.69", "Si1 | -0.17 0.78 -2.06 | -0.02 -0.02 0.00 | 0.00 0.00 | 3.28 3.28", "O2 | 0.30 -0.36 2.36 | -0.01 -0.12 0.18 | 0.40 0.00 | -0.46 -0.73", "O3 | 1.05 1.57 -1.27 | -0.04 -0.03 0.03 | 0.00 0.00 | -1.54 -1.54", "O4 | -1.42 0.08 -1.20 | -0.03 -0.01 -0.01 | 0.01 0.00 | -1.56 -1.56", "O5 | 0.80 -0.49 -2.62 | -0.01 -0.01 0.00 | 0.00 0.00 | -1.54 -1.54", "O6 | -0.80 1.99 -3.10 | 0.00 -0.01 0.00 | 0.00 0.00 | -1.56 -1.56", "Hf1 | 2.22 1.28 0.38 | -0.14 -0.04 0.08 | 0.01 0.00 | 2.77 2.78", "O7 | 1.22 -2.47 1.12 | 0.02 0.01 -0.04 | 0.01 0.00 | -1.27 -1.27", "O8 | -1.37 -2.84 -0.80 | 0.00 0.00 -0.01 | 0.00 0.00 | -1.34 -1.34", "O9 | -2.34 -0.04 1.90 | -0.03 0.00 -0.04 | 0.00 0.00 | -1.37 -1.36", "O10 | -1.46 -0.38 -3.74 | 0.01 0.00 0.00 | 0.00 0.00 | -1.38 -1.38", "O11 | -1.87 -2.96 2.03 | -0.01 -0.01 0.00 | 0.00 0.00 | -1.34 -1.34", "Hf2 | -1.20 0.94 3.37 | 0.13 -0.04 -0.11 | 0.01 0.00 | 2.76 2.76", "Hf3 | 1.92 -1.84 2.87 | -0.06 0.02 -0.02 | 0.01 0.00 | 2.73 2.74", "O13 | -2.17 2.41 4.57 | 0.02 0.01 -0.02 | 0.00 0.00 | -1.41 -1.41"]}, "curves_in_HSE06": {"columns": "x | Q in u½Å | the cell's energy in eV above its own minimum, of Si_Hf–v_Hf(-1) | of Si_Hf–v_Hf(-2). Brackets mark a point that the curve leaves out, as one charge's electrons are changing their state there or before it, and a dash one that wasn't obtained.", "points": ["-1.56 | -6.33 | 2.590 | 6.822", "-1.12 | -4.56 | 1.385 | 5.066", "-0.72 | -2.92 | 0.588 | 3.575", "-0.34 | -1.37 | 0.134 | 2.317", "0.00 | 0.00 | 0.000 | 1.368", "0.25 | 1.02 | 0.076 | 0.800", "0.50 | 2.03 | 0.307 | 0.369", "0.75 | 3.05 | 0.691 | 0.096", "1.00 | 4.06 | 1.202 | 0.000", "1.30 | 5.30 | (1.714) | 0.155", "1.59 | 6.48 | – | 0.619", "1.88 | 7.63 | – | 1.422", "2.16 | 8.78 | – | 2.626"]}, "host_crystal": {"primitive_cell_Å": ["5.1136 0.0000 -0.0068", "0.0000 5.1816 0.0000", "-0.8647 0.0000 5.2237"], "supercell_matrix": [[-1, 2, -1], [1, 2, 1], [2, -1, -1]], "nearest_image_Å": 12.4, "means_over_directions_in_r²SCAN": {"optical_permittivity": 4.55, "static_permittivity": 17.6, "mean_longitudinal_optical_phonon_meV": 83}, "masses_of_one_band_and_valley_in_HSE06": {"electron": {"density_of_states": 1.6, "harmonic_mean": 1.3}, "hole": {"density_of_states": 3.1, "harmonic_mean": 2.7}}}, "notes_on_the_results": {"notes_with_values_in_HSE06_unless_they_name_another_method": ["Si_Hf–v_Hf(-1) is never the lowest charge (a negative U), by at least 0.40 eV: 0 and -2 are equal at 1.65 eV from the valence band's edge.", "This Si_Hf–v_Hf(-2) lies 0.73 eV above the lowest that was found at that charge, and so is metastable. The level between the two charges' lowest states is at 1.25 eV from the valence band's edge."]}, "run_times": ["HSE06 relaxation and search for lower electronic states in our DFT code, 4 runs (143 atoms): 32 to 54 s each on one H100.", "HSE06 in our DFT code: both charges' relaxations, the points of both curves, and the searches for lower electronic states (143 atoms): 227 s on one H100.", "HSE06 relaxation of the perfect supercell, and band edges in the primitive cell, in our DFT code (144 atoms): 19 s on one H200.", "HSE06 electron–phonon couplings with the band edges in our DFT code (143 atoms): 168 s on one H100.", "DD-r²SCAN in our DFT code: both charges' relaxations, the points of both curves, and the searches for lower electronic states (143 atoms): 276 s on one H100.", "DD-r²SCAN relaxation of the perfect supercell, and band edges in the primitive cell, in our DFT code (144 atoms): 17 s on one H200.", "HISS in our DFT code: both charges' relaxations, the points of both curves, and the searches for lower electronic states (143 atoms): 269 s on one H100.", "HISS relaxation of the perfect supercell, and band edges in the primitive cell, in our DFT code (144 atoms): 49 s on one H200.", "r²SCAN in our DFT code: both charges' relaxations, the points of both curves, and the searches for lower electronic states (143 atoms): 1,133 s on 32 vCPUs (Intel Xeon 6975P-C).", "r²SCAN relaxation of the perfect supercell, and band edges in the primitive cell, in our DFT code (144 atoms): 20 s on 32 vCPUs (AMD EPYC)."]}